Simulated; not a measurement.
{"formula": "Ag3AsSe3", "space_group": "C2/c", "property": "relaxed structure and formation energy", "method": {"name": "r²SCAN", "program": "dft", "known_error": "On compounds other than oxides and halides in our tests, it missed measured formation enthalpies by 0.06 eV per atom and volumes by 1.6% on average. Its competing phases and elements may have used any of our builds. Put on one zero, their energies agreed within 0.13 meV per atom in nine of ten, but about one magnetic run in fifty ended in another state."}, "notes": ["A learned potential took the relaxation's first steps, and DFT finished it. No distortion of lower symmetry was looked for, except any that an order of spins or orbitals brings, so the crystal may be unstable against one.", "The hull is built from a list of measured and predicted phases of these elements, in the same method. Most of those were relaxed by a learned potential and then loosely by DFT, which in a few left the potential's cell as it was.", "In our tests the cohesive energies of 22 transition metals missed by 0.4 eV per atom on average, and a compound carries its elements' errors in proportion.", "A label such as Ag1 counts that element's sites, in the structure's order.", "The formation energy is relative to fcc Ag, black As (not its usual form) and trigonal Se.", "r²SCAN puts Cu's and Ag's filled d levels too high, so such a compound's gap is typically 0.6 to 1.1 eV too narrow, and can close."], "structure": {"cell": {"a": 12.536, "b": 6.652, "c": 17.397, "beta": 111.06}, "sites": [["Ag", "8f", 0.0518, 0.0856, 0.4363], ["Ag", "8f", 0.1274, 0.0434, 0.7144], ["Ag", "8f", 0.1311, 0.4476, 0.3749], ["As", "8f", 0.1511, 0.4386, 0.0699], ["Se", "8f", 0.0853, 0.3524, 0.1801], ["Se", "8f", 0.1631, 0.1945, 0.5867], ["Se", "8f", 0.1516, 0.156, 0.8618]], "relaxed_in": "r²SCAN", "before_relaxation": {"source": "a guess, made by putting other elements into another crystal's structure, and relaxing or resizing it with learned potentials", "space_group": "C2/c", "cell": {"a": 12.599, "b": 6.661, "c": 17.426, "beta": 110.11}, "sites": [["Ag", "8f", 0.055, 0.0906, 0.4324], ["Ag", "8f", 0.1276, 0.035, 0.7152], ["Ag", "8f", 0.1379, 0.4462, 0.3644], ["As", "8f", 0.1463, 0.4474, 0.0713], ["Se", "8f", 0.0771, 0.3589, 0.18], ["Se", "8f", 0.1558, 0.1881, 0.5847], ["Se", "8f", 0.1594, 0.1531, 0.8618]]}}, "values": {"formation_energy_eV_per_atom": -0.147, "energy_above_hull_meV_per_atom": 6, "cohesive_energy_eV_per_atom": 2.87, "band_gap_eV": 1.49, "gap_is_direct": false, "least_direct_gap_eV": 1.58, "density_g_per_cm3": 6.24, "volume_Å3_per_atom": 24.18, "magnetic_order": "none", "dimensions_of_bonding": 3, "is_polar": false, "nearest_neighbours_Å": {"As–Se": 2.41, "Ag–Se": 2.58}, "neighbours": {"Ag1": "4 Se (3 at 2.59 to 2.78 and 1 at 3.18 Å), 3 Ag (1 at 2.90, 1 at 2.95 and 1 at 3.16 Å) and 1 As at 3.44 Å [2 more As at 3.86 to 3.89 Å]", "Ag2": "5 Se (3 at 2.58 to 2.71 and 2 at 3.35 to 3.47 Å) and 1 Ag at 2.90 Å [1 more Se at 4.07 Å]", "Ag3": "4 Se (3 at 2.60 to 2.67 and 1 at 3.29 Å), 1 Ag at 2.95 Å and 1 As at 3.40 Å [2 more Se at 3.94 to 4.04 Å]", "As": "3 Se (2 at 2.41 and 1 at 2.46 Å) and 2 Ag at 3.40 and 3.44 Å", "Se1": "1 As at 2.41 Å and 5 Ag (3 at 2.61 to 2.78 and 2 at 3.29 to 3.47 Å)", "Se2 and Se3": "1 As at 2.41 to 2.46 Å and 4 Ag (3 at 2.58 to 2.67 and 1 at 3.18 to 3.35 Å)"}, "lowest_mixture_of_other_formulas": [{"formula": "AgAsSe2", "space_group": "R-3", "share_of_atoms": 0.571, "formation_energy_eV_per_atom": -0.152, "structure_is_by_analogy": true}, {"formula": "Ag2Se", "space_group": "P2_12_12_1", "share_of_atoms": 0.429, "formation_energy_eV_per_atom": -0.132, "structure_is_from": "the Materials Project"}], "energy_above_that_mixture_meV_per_atom": -4}, "measured": ["Measured on Ag3AsSe3 (R3c): formation enthalpy -102 kJ/mol (at 298 K, by electromotive force measurements).", "Measured on Ag3AsSe3 (phase not stated): formation enthalpy -101.8 kJ/mol, or -0.1507 eV/atom (298 K, EMF).", "Measured on Ag3AsSe3 (phase not stated): formation enthalpy -101.8 kJ/mol (298 K, EMF).", "Measured on Ag3AsSe3 (R3c): volume 23.06 Å³/atom (diffraction)."], "notes_on_the_results": {"notes": ["Through its 4 Se, Ag1 shares a face with 1 Ag, an edge with 1 Ag, and corners with 8 Ag (Ag–Se–Ag 66 to 140°) and 4 As. Through its 5 Se, Ag2 shares a face with 1 Ag, edges with 2 Ag and 1 As, and corners with 10 Ag (Ag–Se–Ag 90 to 153°) and 3 As. Through its 4 Se, Ag3 shares edges with 2 Ag, and corners with 10 Ag (Ag–Se–Ag 66 to 153°) and 4 As. Through its 3 Se, As shares an edge with 1 Ag, and corners with 11 Ag.", "The crystal lies 6 meV per atom above another structure of this formula, in space group Pnma. That structure has a formation energy of −0.153 eV per atom and 23.6 Å³ per atom, and is listed with 84 atoms in its primitive cell. On its own mesh of k-points, that structure's gap is 1.3 eV in r²SCAN. The Materials Project or the COD lists a sample in that space group.", "No moments survive from a start with parallel spins.", "The band gap is indirect, from a point near k = (0.09, 0, −0.22) to a point near k = (0, 0.16, 0). At their nearest, the two edges' k-points lie 0.17 Å⁻¹ apart. The least direct gap lies at a point near k = (0, 0.1, 0). Here k is in the reciprocal axes of the conventional cell."]}, "run_times": {"relaxation_and_ground_state": ["The learned potential PET-MAD, first guess at the structure, which DFT may not use (28 atoms): 13 s on 4 vCPUs (Intel Xeon).", "r²SCAN single point, 2 runs (28 atoms): 21 s (15 k-points, spin-polarised) and 34 s (72 k-points) on 16 vCPUs (Intel Xeon).", "r²SCAN relaxation (28 atoms, 15 k-points, 11 steps): 44 s on 16 vCPUs (Intel Xeon).", "r²SCAN single point with band energies, 4 runs (28 atoms, 15 k-points): from 50 s (bands at 52 k-points) to 75 s (bands at 36 k-points) on 16 vCPUs (Intel Xeon), summing to 4.0 min.", "Together these used 91 vCPU-minutes."]}}